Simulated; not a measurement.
{"formula": "TlCrGeCl6", "space_group": "P312", "property": "relaxed structure and formation energy", "method": {"name": "r²SCAN+U+rVV10 (U = 1 eV on Cr)", "program": "our DFT code", "known_error": "On oxides and halides with a U in our tests, it missed measured formation enthalpies by 0.03 eV per atom and volumes by 2% on average. Its competing phases and elements may have used any of our builds. Put on one zero, their energies agreed within 0.13 meV per atom in nine of ten, but about one magnetic run in fifty ended in another state."}, "notes": ["A learned potential took the relaxation's first steps, and DFT finished it. No distortion of lower symmetry was looked for, except any that an order of spins or orbitals brings, so the crystal may be unstable against one.", "The values with spin–orbit coupling rest on a further run, with no atom moved and the spins started along c. All the others leave it out. In our tests on six compounds, our DFT code and VASP differed by 0.01 eV per atom on average in the coupling's effect on the formation energy.", "The hull is built from a list of measured and predicted phases of these elements, in the same method. Most of those were relaxed by a learned potential and then loosely by DFT, which in a few left the potential's cell as it was.", "The energies of the metals with a U, and of O₂, F₂ and Cl₂, each have a shift that is fitted to measured formation enthalpies.", "The formation energy is relative to hcp Tl, Cr's fitted energy, diamond Ge and Cl₂'s fitted energy.", "Our list of phases has no other structure of this formula, so none was compared.", "Its gap is called direct or indirect in the zone of the magnetic cell, which is twice as large as the crystal's primitive cell and folds its bands.", "In our tests on five chlorides and bromides, the gap in r²SCAN with a U was up to 1.5 eV too narrow.", "r²SCAN+U+rVV10 can choose the wrong magnetic order, or give one to a crystal that really has none."], "structure": {"cell": {"a": 6.558, "c": 6.762}, "sites": [["Tl", "1a", 0, 0, 0], ["Cr", "1d", "1/3", "2/3", 0.5], ["Ge", "1f", "2/3", "1/3", 0.5], ["Cl", "6l", 0.0335, 0.3836, 0.2948]], "relaxed_in": "r²SCAN+U+rVV10 (U = 1 eV on Cr)", "before_relaxation": {"source": "a calculated one from the Alexandria database", "space_group": "P312", "cell": {"a": 6.65, "c": 6.971}, "sites": [["Tl", "1a", 0, 0, 0], ["Cr", "1d", "1/3", "2/3", 0.5], ["Ge", "1f", "2/3", "1/3", 0.5], ["Cl", "6l", 0.0353, 0.3866, 0.3014]]}}, "values": {"formation_energy_eV_per_atom": -1.142, "energy_above_hull_meV_per_atom": 67, "band_gap_eV": 1.71, "gap_is_direct": false, "least_direct_gap_eV": 1.76, "density_g_per_cm3": 3.57, "volume_Å3_per_atom": 27.99, "magnetic_order": "antiferromagnetic", "kind_of_order_is_decided_in_this_method": true, "net_moment_μB_per_formula_unit": 0.0, "formation_energy_with_spin_orbit_eV_per_atom": -1.12, "band_gap_with_spin_orbit_eV": 1.68, "dimensions_of_bonding": 3, "is_polar": false, "nearest_neighbours_Å": {"Cr–Cl": 2.36, "Ge–Cl": 2.65, "Tl–Cl": 3.13}, "neighbours": {"Tl": "6 Cl at 3.13 Å [TlCl₆ octahedron, angles 84 to 101°]", "Cr": "6 Cl at 2.36 Å [CrCl₆ octahedron, angles 88 to 94°]", "Ge": "6 Cl at 2.65 Å [GeCl₆ octahedron, angles 76 to 95°]", "Cl": "1 Cr at 2.36 Å, 1 Ge at 2.65 Å (Cr–Cl–Ge 98°) and 1 Tl at 3.13 Å"}, "shortest_distances_of_other_pairs_Å": {"Cr–Ge": 3.79}, "lowest_mixture_of_other_formulas": [{"formula": "Tl3Cr2Cl9", "space_group": "P6_3/mmc", "share_of_atoms": 0.518, "formation_energy_eV_per_atom": -1.353, "structure_is_from": "Alexandria"}, {"formula": "GeCl4", "space_group": "P2_1/c", "share_of_atoms": 0.278, "formation_energy_eV_per_atom": -1.065, "structure_is_from": "the Materials Project"}, {"formula": "CrCl3", "space_group": "R-3", "share_of_atoms": 0.148, "formation_energy_eV_per_atom": -1.428, "structure_is_from": "the Materials Project"}, {"formula": "Ge", "share_of_atoms": 0.056}], "energy_above_that_mixture_meV_per_atom": 67}, "notes_on_the_results": {"notes": ["Through its 6 Cl, Tl shares corners with 6 Cr and 6 Ge. Through its 6 Cl, Cr shares edges with 3 Ge, and corners with 6 Tl. Through its 6 Cl, Ge shares edges with 3 Cr, and corners with 6 Tl.", "Occupations of the d shells' natural orbitals, out of 1 for each spin, with U = 1 eV on Cr: Cr, majority 0.98 × 3, 0.37 × 2 and minority 0.25 × 2, 0.09 × 3."]}, "run_times": {"relaxation_and_ground_state": ["The learned potential PET-OMat, first guess at the structure, which DFT may not use (9 atoms): 10 s on 4 vCPUs (AMD EPYC).", "Our DFT code, r²SCAN+U+rVV10 single point, 3 runs (spin-polarised): from 15 s (9 atoms, 4×4×4 k-mesh, light settings) to 20 s (9 atoms, 4×4×4 k-mesh) on 4 vCPUs (Intel Xeon), summing to 54 s.", "Our DFT code, r²SCAN+U+rVV10 single point, 2 runs (18 atoms, 32 k-points, spin-polarised, light settings): 12 to 20 s each on 16 vCPUs.", "Our DFT code, r²SCAN+U+rVV10 relaxation, 3 runs (spin-polarised): from 20 s (9 atoms, 192 k-points, 2 steps) to 38 s (18 atoms, 96 k-points, 2 steps) on 16 vCPUs (Intel Xeon), summing to 79 s.", "Our DFT code, r²SCAN+U+rVV10 single point (9 atoms, 4×4×4 k-mesh, light settings): 17 s on 4 vCPUs (Intel Xeon).", "Our DFT code, r²SCAN+U+rVV10 single point with band energies, 4 runs (18 atoms, spin-polarised): from 19 s (18 k-points, bands at 14 k-points) to 60 s (96 k-points, bands at 15 k-points) on 16 vCPUs, summing to 2.9 min.", "Our DFT code, r²SCAN+U+rVV10+SOC single point with band energies (18 atoms, 18 k-points, bands at 14 k-points): 52 s on 16 vCPUs (Intel Xeon).", "Together these used 95 vCPU-minutes."]}}